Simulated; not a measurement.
{"molecule": "Ti(OMe)4(OMe2)", "what": "The cross section and rate for the ionisation of (dimethyl ether)tetramethoxotitanium by electrons, with its polarisability, in the gas", "formula": "C6H18O5Ti", "ligands": {"OMe": "methoxo", "OMe2": "dimethyl ether"}, "about": "Each species is calculated as one molecule in vacuum, in its lowest form found. Molecules are chosen to fill series, and some have never been made.", "series": ["The ions of M(OMe)4(OMe2), in the gas", "The ions of Ti(OMe2)X4, in the gas", "The ions of Ti(OMe)4L (L neutral), in the gas"], "method": {"structure": "The lowest form found of the neutral, a singlet, from starts that the learned potential OrbMol-v2 proposed. It was relaxed in ωB97X-D3(BJ), in PySCF.", "cross_section": "The binary-encounter-Bethe (BEB) model of Kim and Rudd (Phys. Rev. A 50, 3954), a formula with no fitted constant, on the binding and kinetic energies of Hartree–Fock orbitals from PySCF 2.15.1. Those are in def2-TZVP. The level with the largest share (95%) of the orbital that ωB97X-D3(BJ)'s ion lacks is moved to ωB97M-V's vertical ionisation energy, as is any that lies above that, and the others keep Hartree–Fock's energies, which are often too deep. The rates depend strongly on those levels, so they're rougher than the peak. It's the total over all the ions that a collision gives, but leaves out excitation followed by autoionisation. Orbitals of like energies are listed together. Atoms beyond Ne have that basis uncontracted, and SBKJC core potentials, after Huo and Kim (Chem. Phys. Lett. 319, 576). Ionisation from those cores is left out.", "on_G₀W₀'s_levels": "The same sum, on ωB97X-D3(BJ)'s orbitals in that basis, with their binding energies from PySCF's G₀W₀ (density-fitted, by analytic continuation), and with no level moved. Each estimates a band of the photoelectron spectrum, without spin–orbit coupling, though beyond about 20 eV a real band often breaks up into satellites. Levels that DFT puts deeper than 40 eV only keep DFT's energies, and are marked so. A level's make-up is Löwdin's, in the free atoms' orbitals.", "dipole_and_polarisability": "ωB97M-V without its VV10 term, in PySCF, with all electrons in x2c-TZVPPall and diffuse functions. The polarisability is the electronic part alone, from the dipole in small static fields."}, "checks_against_measurements": ["On 1 measured peak cross section of a transition metal's compound, BEB on Hartree–Fock's levels is off by 0.30 Å² (2.0%), but that is too few to judge. BEB on G₀W₀'s levels is off by 9.7%.", "The rates, and the cross sections away from the peak, aren't checked.", "On 23 measured first photoelectron bands of transition metals' compounds (mostly closed shells), G₀W₀ is off by a mean of 0.25 eV (2.6%) and at most 0.7 eV, which passes the limit of 5% that was set beforehand. Their deeper levels aren't checked.", "On 16 measured polarisabilities (of hydrides, halides, three metallocenes and OsO4), ωB97M-V is off by a mean of 0.31 Å³ (3.6%), which passes the limit of 6% that was set beforehand, as do its trends. It had no case like this one, so this counts as unchecked."], "vertical_ionisation_energy_eV": {"ωB97M-V": 9.3, "PBE0-D3(BJ)": 8.82, "r²SCAN-D4": 8.4, "B2GP-PLYP-D3(BJ)": 9.28}, "Hartree–Fock_orbitals_[binding_eV,kinetic_eV,electrons]": [[11.2, 55.0, 2, "moved to the ionisation energy"], [11.3, 56.0, 2], [11.7, 53.9, 4], [12.0, 50.3, 4], [12.3, 50.4, 4], [12.5, 50.8, 2], [13.9, 45.8, 2], [14.5, 33.4, 2], [15.2, 28.5, 2], [15.8, 42.8, 6], [16.2, 37.5, 4], [16.3, 46.4, 4], [16.7, 40.1, 6], [16.9, 40.1, 4], [17.8, 42.7, 2], [18.5, 37.3, 4], [24.2, 43.1, 10], [26.6, 40.6, 2], [35.3, 71.7, 8], [38.1, 68.2, 2], [52.6, 66.1, 6], [82.9, 37.7, 2], [306.6, 436.0, 12], [558.8, 794.4, 10]], "BEB_cross_section_Å²": {"10 eV": 0.0751, "12 eV": 0.397, "15 eV": 2.28, "20 eV": 7.39, "30 eV": 16.2, "50 eV": 24.5, "70 eV": 27.0, "100 eV": 27.2, "200 eV": 22.7, "500 eV": 13.8, "1000 eV": 8.49}, "its_peak": {"eV": 86, "Å²": 27.4}, "BEB_rate_coefficient_for_Maxwellian_electrons_m³_per_s": {"kT = 2 eV": {"value": 3.7e-16, "with_the_methods'_highest_and_lowest_ionisation_energies": [3.7e-16, 4.8e-16]}, "kT = 3 eV": {"value": 3.5e-15, "with_the_methods'_highest_and_lowest_ionisation_energies": [3.5e-15, 3.9e-15]}, "kT = 5 eV": {"value": 2.7e-14, "with_the_methods'_highest_and_lowest_ionisation_energies": [2.7e-14, 2.8e-14]}, "kT = 10 eV": {"value": 1.6e-13, "with_the_methods'_highest_and_lowest_ionisation_energies": [1.6e-13, 1.6e-13]}}, "on_G₀W₀'s_levels": {"G₀W₀_levels_[binding_eV,kinetic_eV,electrons,make-up]": [[9.6, 59.3, 4, "78% O 2p"], [10.1, 58.5, 4, "72% O 2p"], [10.5, 55.0, 4, "64% O 2p"], [10.8, 54.8, 6, "53% O 2p"], [12.7, 49.7, 2, "44% O 2p, 25% C 2p"], [13.6, 33.8, 2, "55% C 2p, 36% H 1s"], [14.3, 29.5, 2, "58% C 2p, 37% H 1s"], [14.4, 42.9, 6, "39% C 2p, 34% O 2p"], [14.8, 41.1, 6, "40% C 2p, 33% O 2p"], [14.9, 36.6, 2, "46% C 2p, 26% O 2p"], [14.9, 47.1, 2, "41% O 2p, 32% C 2p"], [15.1, 43.8, 2, "37% C 2p, 37% O 2p"], [15.3, 36.1, 4, "43% C 2p, 29% O 2p"], [15.3, 40.6, 2, "38% O 2p, 37% C 2p"], [16.5, 43.9, 2, "40% C 2p, 35% O 2p"], [16.7, 35.3, 4, "43% C 2p, 32% O 2p"], [21.4, 43.9, 2, "35% H 1s, 34% C 2s"], [21.4, 45.4, 8, "36% C 2s, 32% H 1s"], [23.7, 42.2, 2, "47% C 2s, 28% H 1s"], [29.5, 71.7, 8, "64% O 2s"], [32.3, 68.3, 2, "60% O 2s"], [44.7, 64.9, 6, "96% Ti 3p", "DFT's"], [69.9, 37.0, 2, "96% Ti 3s", "DFT's"], [280.5, 435.6, 12, "99% C 1s", "DFT's"], [522.5, 793.8, 10, "100% O 1s", "DFT's"]], "BEB_cross_section_Å²": {"10 eV": 0.0694, "12 eV": 1.33, "15 eV": 3.98, "20 eV": 10.8, "30 eV": 20.9, "50 eV": 29.8, "70 eV": 32.2, "100 eV": 32.0, "200 eV": 26.2, "500 eV": 15.8, "1000 eV": 9.68}, "its_peak": {"eV": 81, "Å²": 32.4}, "BEB_rate_coefficient_for_Maxwellian_electrons_m³_per_s": {"kT = 2 eV": 7e-16, "kT = 3 eV": 5.8e-15, "kT = 5 eV": 3.9e-14, "kT = 10 eV": 2.1e-13}, "agreement": "Its first level, at 9.57 eV, is 3% above ωB97M-V's vertical ionisation energy. Its peak is 18% above that on Hartree–Fock's levels, and its rate at kT = 3 eV is 68% above theirs."}, "in_ωB97M-V": {"dipole_moment_D": 1.36, "mean_polarisability_Å³": 20.9}, "atoms_in_ωB97X-D3(BJ)_Å": "Ti 0.000 0.000 0.000; C -2.605 -1.372 -0.340; O -1.797 -0.333 0.146; H -3.338 -0.981 -1.070; H -2.002 -2.153 -0.836; H -3.167 -1.841 0.489; C 1.823 -1.448 1.825; O 1.031 -0.347 1.458; H 2.843 -1.111 2.079; H 1.396 -1.950 2.712; H 1.888 -2.183 1.004; C 1.436 2.404 -0.995; O 0.505 1.357 -1.102; H 1.155 3.228 -1.675; H 2.449 2.062 -1.274; H 1.475 2.800 0.035; C 0.957 -1.557 -2.344; O 0.474 -1.395 -1.036; H 1.124 -0.576 -2.823; H 0.232 -2.128 -2.952; H 1.910 -2.115 -2.332; C -1.013 1.481 2.689; O -0.659 1.819 1.352; C -1.643 2.647 0.740; H -1.143 2.399 3.288; H -0.192 0.878 3.093; H -1.948 0.894 2.698; H -2.615 2.128 0.712; H -1.309 2.844 -0.286; H -1.736 3.596 1.297", "run_times": ["ωB97X-D3(BJ) relaxations of a neutral species, with its vibrations, and its single points in four functionals and with spin–orbit coupling, and its ions at that structure, its Hartree–Fock orbitals and its dipole in small fields, in PySCF (30 atoms): 2,380 s on 16 vCPUs (Intel Xeon).", "ωB97X-D3(BJ) single points of a neutral and its cation, with the neutral's Hartree–Fock orbitals and G0W0 levels, in PySCF (30 atoms): 437 s on 16 vCPUs (Intel Xeon)."]}